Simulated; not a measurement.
{"formula": "AlBr3", "space_group": "P2_1/c", "property": "relaxed structure and ground state", "method": {"name": "vdW-DF3-opt2", "program": "VASP 6.6.1", "in_general": "The crystal is relaxed with density functional theory in VASP, a plane-wave PAW code, using vdW-DF3-opt2, a nonlocal van der Waals functional, with spin. DFT starts from a learned potential's guess (PET-MAD or PET-OMat) where that lies near the starting structure, and from the starting structure too where the guess goes far. A few collinear magnetic orders are tried wherever a moment survives, and the relaxation keeps the starting symmetry unless such an order lowers it. All this is at 0 K, for perfectly ordered crystals, without zero-point energy, spin–orbit coupling or a Hubbard U. VASP gives the energies, forces and stresses, and our own optimiser moves the atoms and the cell, with the stress corrected for the finite cutoff."}, "structure": {"cell": {"a": 7.417, "b": 6.848, "c": 9.991, "beta": 96.65}, "sites": [["Al", "4e", 0.2033, 0.0962, 0.0488], ["Br", "4e", 0.0782, 0.5718, 0.3446], ["Br", "4e", 0.2516, 0.0865, 0.5052], ["Br", "4e", 0.4146, 0.5897, 0.6702]], "relaxed_in": "vdW-DF3-opt2", "starting_structure": "a measured one from the Crystallography Open Database", "before_relaxation": {"space_group": "P2_1/c", "cell": {"a": 7.525, "b": 7.095, "c": 10.301, "beta": 96.45}, "sites": [["Al", "4e", 0.1975, 0.0918, 0.0508], ["Br", "4e", 0.0815, 0.5686, 0.3537], ["Br", "4e", 0.2499, 0.1075, 0.5096], ["Br", "4e", 0.4007, 0.5847, 0.6676]]}}, "values": {"volume_Å3_per_atom": 31.5, "density_g_per_cm3": 3.51, "formation_energy_eV_per_atom": -1.076, "band_gap_eV": 3.67, "least_direct_gap_eV": 3.67, "magnetic_order": "none"}, "measured": ["Measured at 293 K: a = 7.525 Å, b = 7.095 Å, c = 10.301 Å and β = 96.45° (Acta Chemica Scandinavica, 1997; COD 1557154). The relaxed volume is 7.8% smaller. In the measured cell, the relaxed fractional coordinates put every atom within 0.16 Å of its measured place."], "notes_on_the_results": {"notes": ["Relaxed AlBr₃: space group P2_1/c, 16 atoms in the primitive cell, 31.50 Å³ per atom, 3.51 g/cm³", "Neighbours: Al has 4 Br at 2.25 to 2.46 Å [AlBr₄ tetrahedron, angles 94 to 122°]. Br1 has 2 Al at 2.43 and 2.46 Å (86° apart). Br2 has 1 Al at 2.25 Å. Br3 has 1 Al at 2.26 Å. The shortest Al–Al distance is 3.33 Å.", "The strongest bonds, judged by their lengths, form separate Al₂Br₆ groups, and the shortest contact between those is Al–Br at 3.78 Å.", "Formation energy: −1.076 eV per atom, from fcc Al (space group Fm-3m) and solid Br₂ (space group Cmce).", "Magnetism: no moments survive from a start with parallel spins.", "Band gap (vdW-DF3-opt2): 3.67 eV, direct, at Γ. The valence bands are as high at a point near k = (0, 0.25, 0), to within 0.01 eV. Here k is in the reciprocal axes of the conventional cell."]}, "run_times": {"this_calculation": ["VASP, vdW-DF3-opt2 single point (16 atoms, 12 k-points, spin-polarised, light settings): 40 s on 32 vCPUs (AMD EPYC).", "The learned potential PET-OMat, finite-difference Hessian to precondition DFT's relaxation, 2 runs (16 atoms): 9 s each on 4 vCPUs (Intel Xeon).", "VASP, vdW-DF3-opt2 relaxation, 2 runs (16 atoms): 2.4 min (48 k-points, 3 steps) and 4.2 min (12 k-points, 8 steps) on 32 vCPUs (AMD EPYC).", "VASP, vdW-DF3-opt2 single point with band energies (16 atoms, 18 k-points, bands at 85 k-points): 1.8 min on 32 vCPUs (AMD EPYC).", "Together these used 4.8 vCPU-hours."]}}